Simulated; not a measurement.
{"fragment": "CH3CHCH", "formula": "C3H5", "face": "ε-TaN(10-11)", "about": "Part of a network of reactions for the thermal atomic layer deposition of TaN on itself. The slab was cut from the crystal at rev-vdW-DF2's lattice (a = 5.210, c = 2.913 Å), and is 9.2 Å thick, with its lowest 58% of atoms held and N outermost. In rev-vdW-DF2 it had the lowest surface energy of 12 endings with the film's own formula, of 4 low-index faces that aren't polar, each in its smallest cell. In rev-vdW-DF2's tests of this slab with Cl, CO and an adatom, a finer k-mesh than the energies' moved an energy of adsorption by up to 0.02 eV (0.7%), a wider cell (where the site was the same) by 0.006 eV (0.3%), and more held layers by 0.03 eV (1.1%), where the percentages are of those energies' mean size. Vibrations are taken on a rigid slab, so by the reduced mass the stretch of a bond to one of its N, other than H's, can be a quarter or more too low. The film is taken to be this form of the crystal, though it may grow in another, or be amorphous.", "method": "Plane-wave PAW DFT. rev-vdW-DF2 made the structures and vibrations, from starts that learned potentials proposed, and r²SCAN+rVV10, optB88-vdW and RPBE are single points on those structures. optB88-vdW is close kin to rev-vdW-DF2, so their agreement shows little, and RPBE has no dispersion, so it binds large fragments too weakly. A star marks what is adsorbed. Each fragment is alone in its cell on a clean face, where a film that grows is crowded and rough. Energies are electronic, with no zero-point energy unless they say so. The slab is Ta48N48, with its lowest 56 atoms held, in a cell of 1.12 nm² by 25 Å, with a dipole correction. Its k-mesh is 2×2 shifted for structures and 3×3 shifted for energies, which are extrapolated from a Gaussian smearing of 0.2 eV. Each energy had a search for lower electronic states. rev-vdW-DF2's also tested for a magnet, and the other methods have spin only where it found one. Free molecules and solids were relaxed in rev-vdW-DF2 too, in cells and meshes of their own, and each method has one cutoff for them and the slab. Atoms count as bonded within 1.22 times the sum of their covalent radii plus 0.1 Å, and hollows of different stacking aren't told apart. Wavenumbers are with the slab held still, so by the reduced mass the stretch of a bond to one of its atoms is too low, by up to about half where that atom is much the lighter.", "search": "The learned potential PET-MAD relaxed 112 starts, which were made by docking it at random sites. It then tried 64 changes to the lowest. Another learned potential relaxed 144 more starts. DFT relaxed 5 of the proposed structures.", "known_errors": ["Against 9 binding energies of H, O and small molecules on Ru, Rh and Ir, derived from measurements, the mean absolute error was 0.33 eV (29% of the mean size) in rev-vdW-DF2, 0.49 (43%) in r²SCAN+rVV10, 0.33 (29%) in optB88-vdW and 0.29 (25%) in RPBE. In rev-vdW-DF2, all of them were too strong. RPBE's error is mostly that of NH₃ and two alkanes, which it binds too weakly or not at all. In rev-vdW-DF2, 7 differences between them of over 0.2 eV (0.61 on average) were 25% off, and 100% had the right sign. So rev-vdW-DF2 missed our pass mark (0.2 eV and 25%, with differences under 50% off and 85% right in sign). Trends between faces are barely tested. No measured case had a halogen, a precursor or a large ligand, or was on Mo or a compound.", "A random 75 early fragments were searched again, about three times as hard and from another seed. In rev-vdW-DF2 that found a state over 0.1 eV lower (3% of a mean formation energy) in 6 of them, by at most 0.8 eV. The larger ones among them had had about 50 to 65 starts on PET-MAD, where later ones have 112."], "first_starts_that_became_something_else_on_PET-MAD": {"CH3CCH* + H*": 2}, "formation_energy_eV": {"reaction": "3 CH4(g) → CH3CHCH* + 3.5 H2(g)", "rev-vdW-DF2": 1.18, "r²SCAN+rVV10": 1.2, "optB88-vdW": 1.21, "RPBE": 2.53, "range": "1.35 eV, 88% of their mean size (0.03 eV without RPBE)", "signs": "agree"}, "in_rev-vdW-DF2": {"bonded": "C to 3 Ta; C to 2 Ta; C to 1 Ta; H to 1 Ta", "bonds_to_the_slab_Å": {"C1–Ta(s)": [2.18, 2.44, 2.54], "C3–Ta(s)": [2.35, 2.37], "C5–Ta(s)": [2.5], "H6–Ta(s)": [2.06]}, "own_bonds_Å": {"C1–H2": 1.13, "C1–C3": 1.5, "C3–H4": 1.11, "C3–C5": 1.53, "C5–H6": 1.15, "C5–H7": 1.1, "C5–H8": 1.1}, "bader_charge_e": -1.18, "bader_charges_e": {"C1": -0.73, "H2": -0.05, "C3": -0.42, "H4": 0.04, "C5": -0.05, "H6": -0.07, "H7": 0.06, "H8": 0.05}, "work_function_eV": {"clean": 4.28, "with_it": 3.83}, "d_band_centre_of_the_bonded_atoms_when_clean_eV": 0.9, "largest_move_of_a_slab_atom_Å": 0.13, "wavenumbers_cm-1": "130 217 235 317 352 420 475 531 707 823 901 991 1017 1068 1125 1254 1338 1380 1557 2443 2626 2884 2974 3051", "poses_and_their_eV_above_it_on_the_structures_mesh": [["C to 3 Ta; C to 2 Ta; C to 1 Ta; H to 1 Ta", 0.0], ["C to 2 Ta (×2); C to 1 Ta; H to 1 Ta", 0.21], ["C to 2 Ta (×2); H to 1 Ta", 0.25], ["C to 2 Ta; C to 1 Ta", 0.33]], "structure_Å": "C1 0.00 0.00 0.50; H2 -0.03 -0.84 1.26; C3 0.93 1.10 0.90; H4 1.91 0.78 1.29; C5 0.37 2.16 1.86; H6 -0.26 3.01 1.41; H7 -0.39 1.71 2.52; H8 1.15 2.66 2.44; Ta(s) 1.74 0.29 -1.18; Ta(s) -1.71 0.25 -0.83; Ta(s) 0.51 -2.26 -0.54; Ta(s) 0.47 2.92 -0.52"}, "run_times": ["a search for a fragment's poses with the learned potential PET-MAD (104 atoms): 485 s on 16 vCPUs (AMD EPYC).", "relaxations with a learned potential, and not DFT (104 atoms): 15 s on one shared H100.", "rev-vdW-DF2 relaxation of a slab, 6 runs (96 to 104 atoms): 72 to 901 s each on 16 vCPUs (AMD EPYC, Intel Xeon).", "rev-vdW-DF2 single point on a slab, with a search for lower electronic states, 3 runs (96 to 104 atoms): 51 to 1,028 s each on 16 vCPUs (Intel Xeon).", "r²SCAN+rVV10 single point on a slab, with a search for lower electronic states, 2 runs (96 to 104 atoms): 326 to 514 s each on 16 vCPUs (AMD EPYC, Intel Xeon).", "optB88-vdW single point on a slab, with a search for lower electronic states, 2 runs (96 to 104 atoms): 78 to 139 s each on 16 vCPUs (AMD EPYC, Intel Xeon).", "RPBE single point on a slab, with a search for lower electronic states, 2 runs (96 to 104 atoms): 101 to 153 s each on 16 vCPUs (Intel Xeon).", "rev-vdW-DF2 force constants of an adsorbate by finite differences in the DFT code, 2 runs (104 atoms): 709 to 1,918 s each on 16 vCPUs (AMD EPYC, Intel Xeon)."]}